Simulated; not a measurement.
{"formula": "Cs2TeI6", "space_group": "Fm-3m", "property": "point defect", "of": {"defect": "interstitial H"}, "method": {"name": "HSE06 supercell at one k-point, with the atoms held where r²SCAN+rVV10 left them after a search in PBEsol, and corrected for its size", "program": "VASP 6.6.1, with our DFT code for the band gap and the permittivities, and pydefect 0.10.1 for the correction"}, "notes": ["Charges from +1 to −1 were calculated, in a supercell of 54 atoms whose images lie 14.3 Å apart. There, at one mean-value k-point, away from Γ, VASP relaxed ten defect structures with PBEsol, and then, with r²SCAN+rVV10, the best at each charge that the defect held. A relaxation stops, often at its first step in the second functional, once it is predicted to gain under 4 meV more in the first or 8 meV in the second, and that gain is counted. One that runs out of steps may have up to 50 meV left. The size correction (after Kumagai and Oba) uses a static permittivity of 9.0.", "Only its likeliest places were calculated, so a lower one may have been missed. Only the nearest neighbours are listed, so longer bonds may be left out.", "The remaining notes are on the crystal's structure and ground state.", "The gap of a halide in r²SCAN+rVV10 is typically 25 to 35% too narrow, by our tests.", "With spin–orbit coupling a gap in r²SCAN+rVV10 is usually too narrow, so it needn't be nearer the real one than the gap without."], "caution": "Some of these results are doubtful; see the notes after them.", "values": {"host_band_gap_eV": 1.77, "stable_charges": [1, 0, -1], "further_charges_may_be_stable": true, "transition_levels": [{"charges": "+1/0", "above_valence_band_eV": 1.29, "below_conduction_band_eV": 0.48}, {"charges": "0/-1", "above_valence_band_eV": 1.75, "below_conduction_band_eV": 0.02}]}, "structure": {"cell": {"a": 11.683}, "sites": [["Cs", "8c", 0.25, 0.25, 0.25], ["Te", "4a", 0, 0, 0], ["I", "24e", 0.252, 0, 0]], "relaxed_in": "r²SCAN+rVV10", "starting_structure": "a calculated one from the Materials Project"}, "ground_state": {"method": "r²SCAN+rVV10", "program": "our DFT code", "energy_above_hull_meV_per_atom": 0, "magnetic_order": "none"}, "notes_on_the_results": {"notes": ["VASP then ran HSE06 on four of the defect's structures and on the perfect cell, with the atoms held. Those are the states that were stable in r²SCAN or might become so, and the hybrid hasn't tested any other charge. The valence-band top is the perfect cell's highest level, moved by r²SCAN's step from its k-point to the true top, and the gap of 1.8 eV is HSE06's by our DFT code. These values leave out spin–orbit coupling, which narrows the ground state's gap by 0.23 eV.", "As the Fermi level rises through the gap, the defect's charge goes from +1 to 0, then −1. (+1/0) lies 1.29 eV above the valence-band top and 0.48 eV below the conduction-band bottom. (0/−1) lies 1.75 eV above the valence-band top and 0.02 eV below the conduction-band bottom.", "Counting from the valence-band top, the study from r²SCAN+rVV10's energies, in the same gap, has (+1/0) at 1.00 eV. That study's energy at a charge of 0 isn't plain r²SCAN's, whose self-interaction tends to spread a carrier. The trapped electron's energy is taken from its orbital, as calculated in the same structure without that carrier.", "At a charge of +1, it has 2 I at 1.84 to 2.00 Å. At a charge of 0, with one unpaired electron and 86% of the atoms' spin on one Te and one I, it has 1 I at 1.68 Å. At a charge of −1, it has 1 I at 1.66 Å, and 2 I atoms have moved 0.7 Å off their sites.", "With self-interaction taken out, the study in r²SCAN traps an electron 0.77 eV from the conduction-band bottom, at a charge of 0. Methods can differ by half an eV or more on such a carrier, even on one structure.", "No starting structure put a second electron into the first one's distortion, so a state with two may lie lower than any here, which would deepen its level or add one.", "The level (0/−1) lies so near the conduction-band bottom that the charge −1 may not be stable."], "on_the_method": {"known_error": "This sort of defect wasn't checked systematically, but donors' levels deeper than 0.1 eV were 0.3 eV from measured ones on average, and anion vacancies' 0.5 eV."}}, "run_times": {"this_property": ["Our DFT code, r²SCAN single point, 2 runs (9 atoms): 7 s (3×3×3 k-mesh) and 9 s (5×5×5 k-mesh) on 4 vCPUs (Intel Xeon).", "Our DFT code, r²SCAN single point with band energies, 3 runs (9 atoms, 3×3×3 k-mesh): from 9 s (bands at 15 k-points) to 11 s (bands at 22 k-points) on 4 vCPUs (Intel Xeon), summing to 30 s.", "Our DFT code, HSE06 single point (9 atoms, 4×4×4 k-mesh): 51 s on 16 vCPUs (Intel Xeon).", "Our DFT code, r²SCAN single point with band energies (9 atoms, 4×4×4 k-mesh, bands at 4 k-points): 11 s on 4 vCPUs (Intel Xeon).", "Our DFT code, r²SCAN DFPT Γ-point phonons, permittivity and Born charges with their ground state (9 atoms, 4×4×4 k-mesh, further k-points of its own for the field's response): 54 s on 16 vCPUs (Intel Xeon).", "pydefect, finite-size charge corrections, 16 runs: 2 to 3 s each on 4 vCPUs (AMD EPYC), summing to 40 s.", "Its runs, timed or not, include those on the perfect crystal, and the semilocal search for the defect's structures."]}}